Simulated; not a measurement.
{"formula": "Sc2PtGa3", "space_group": "P3m1", "property": "optical response and colour of a metal", "method": {"name": "r²SCAN", "program": "dft", "known_error": "In our tests on 21 metals, its reflectance near 633 nm missed the measured one by 4 percentage points in the median, but by 19 to 28 in copper, TiN and AuAl₂, and in an earlier test by 38 in VN."}, "notes": ["The spectrum is that of independent particles, without local fields or spin–orbit coupling. The free electrons' damping isn't calculated, but taken as 0.1 eV. The transitions between bands are smeared by 0.1 eV, and their lifetimes, which would smooth peaks and dips, are left out.", "A reflectance is a flat surface's at normal incidence, and the colour is that of its mirror reflection in daylight. They and ε are means over polarisations. The film is free-standing and has that mean ε, and the sunlight is AM1.5G. The sphere is far smaller than the wavelength, and a value for a range is a mean over photon energy.", "The lowest plasmon is taken as the first energy at which ε₁ rises through zero with an ε₂ under 2, or under 5 if that zero is sharp. The strongest peak of energy loss can lie far higher. Over 8 eV ε₁ often grazes zero, so the plasmon can be many eV wide, and another zero could have counted. Its energy hasn't been tested against measurement."], "structure": {"cell": {"a": 4.28, "c": 6.786}, "sites": [["Sc", "1a", 0, 0, 0], ["Sc", "1a", 0, 0, 0.4675], ["Pt", "1b", "1/3", "2/3", 0.185], ["Ga", "1b", "1/3", "2/3", 0.7862], ["Ga", "1c", "2/3", "1/3", 0.2584], ["Ga", "1c", "2/3", "1/3", 0.6779]], "relaxed_in": "r²SCAN", "starting_structure": "a calculated one, made by putting other elements into a structure from the Materials Project or the Crystallography Open Database and relaxing it with the learned potential PET-OMat"}, "values": {"unscreened_plasma_energy_of_free_electrons_eV": 3.03, "least_unscreened_plasma_energy_over_polarisations_eV": 2.62, "polarisation_of_plasmon_and_onset": "across c", "lowest_plasmon_eV": 14.39, "interband_onset_eV": null, "reflectance_percent": {"450 nm": 55, "550 nm": 55, "633 nm": 52, "650 nm": 53}, "permittivity_at_633_nm": {"ε1": 7.8, "ε2": 24}, "interband_ε2": {"0.5 eV": 31, "0.75 eV": 25, "1 eV": 19, "1.25 eV": 23, "1.5 eV": 22, "2 eV": 23, "3 eV": 15, "5 eV": 9.9}, "colour_CIELAB": {"L*": 79, "a*": -3, "b*": 0, "C*": 4}, "sunlight_absorbed_by_an_opaque_piece_percent": 47, "daylight_through_a_10_nm_film_percent": 18, "width_of_hyperbolic_range_eV": 0.0, "absorption_of_a_small_sphere_in_water_um2_per_um3": {"400 to 700 nm": 12, "700 to 1350 nm": 4.2}, "mean_interband_ε2_from_800_to_2500_nm": 24}, "ground_state": {"method": "r²SCAN", "program": "dft", "energy_above_hull_meV_per_atom": 61, "magnetic_order": "none"}, "notes_on_the_results": {"notes": ["The free electrons' plasma energy is 3.03 eV (3.2 across c and 2.6 along c). The plasmon is given for light polarised across c, where the crystal conducts best. That polarisation's ε₁ first rises through zero at 0.70 eV, but with an ε₂ of 30 that is too damped to count as a plasmon. The lowest zero that is sharp, or has little loss, is the plasmon at 14.39 eV.", "Up to 8 eV, the mean ε₂ of the transitions between bands has a local peak of 26 at 2.3 eV. For light polarised across c, the ε₂ of the transitions between bands is already over 1 at 0.3 eV, the lowest energy that is looked at, so no onset is given. A clear window, in which it stays under 1 just above the plasmon, is looked for only where the plasmon lies under 5 eV.", "At 633 nm, depending on the polarisation, it reflects 50% across c and 57% along c, a contrast of 8 points by the unrounded values.", "The absorption of a small sphere of it in water has no strong, clear peak between 0.5 and 5 eV, but rises to 54 μm² per μm³ by 5 eV. The sphere's plasmon needs ε₁ near −3.5 and a small ε₂.", "From 2.20 eV to 2.58 eV, ε₁ is negative for one polarisation and positive for another, and that is the widest of several such stretches. But to count as hyperbolic it has to be larger in size than ε₂ in both, and no such range is 0.05 eV wide. Within that stretch it comes nearest at 2.39 eV, where ε is 5.6 + 27i across c and −4.4 + 23i along c."]}, "run_times": {"this_property": ["r²SCAN single point with independent-particle optics (6 atoms, 700 k-points, 88 bands, k·p interpolation between the k-points): 43 s on 4 vCPUs (AMD EPYC)."]}}